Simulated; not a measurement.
{"film": "amorphous In–Ga–Zn oxide (In:Ga:Zn = 1:3:6)", "defect": "one added H", "method": "Plane-wave PAW DFT in VASP 6.6.1, with the potentials In_d, Ga_d_GW, Zn, O and H, at 450 eV, in a periodic amorphous cell of about 72 metal atoms, made self-consistent at the one k-point (¼, ¼, ¼). Each run begins with a rough one in PBEsol, which in a charged cell gives a BRMIX warning, as it starts from neutral atoms. Every run is a single point at a structure that r²SCAN relaxed in our DFT code, in a cell that a learned potential had quenched. A defect's structure is a minimum from a search about one site. It needn't be the lowest there, nor its charge the stable one. The cell has one defect for about 100 O, and a uniform background cancels any charge. Its O are matched to the perfect film's by the least movement, which also names any vacant site, and a distance from the defect is from the nearest of that site and its H. r²SCAN and LAK are meta-GGAs, and HSE06 is a screened hybrid. A shift is a core electron's binding energy, as XPS sees it, less its element's mean in the perfect cell. An initial-state shift has no hole, and is that of the depth of r²SCAN's 1s level, for the metals too. A shift with the hole comes from the cost in total energy of taking an electron from one atom's O 1s, In 3d, Ga 2p or Zn 2p shell and out of the cell, while the valence electrons relax, without spin, and the atoms and the other core electrons are held. That cost less the 1s level's depth is set against its mean over eight O, or two atoms of that metal, drawn at random from the perfect cell, and the difference is added to the initial-state shift. A defect's cell is aligned with the perfect one on the levels of the half of the atoms that lie furthest from the defect. The atoms described are any hydroxyl's O, the nearest metal to any H on metal and, where electrons are trapped, the nearby metal or pair of metals whose spheres gain most s electrons in r²SCAN. Beside an H, those must also match the metals that hold the electrons in our DFT code. If that leaves no O or no metal, the most changed one is added, which is that within 4 Å whose 1s level the defect moves most, up or down. In, Ga and Zn count as bonded to O within 2.65, 2.35 and 2.5 Å, and to H within 2.45, 2.2 and 2.25, and H to O within 1.3.", "film's_making": "The film is modelled by 8 cubic, periodic and stoichiometric cells of 154 atoms, with no surface and no hydrogen of their own. A learned potential cooled each from a melt, at 10 K/ps from 1,900 to 700 K, at no pressure. r²SCAN relaxed the cells to zero pressure, though a cube keeps a shear stress of about 1 GPa, and aged them: it put a vacancy (neutral, and +2) or a proton at each O, or a hydride beside each metal atom, relaxed, undid that and relaxed again, and kept any form that was over 0.04 eV lower with no O–O or metal–metal bond. A wider search can still find lower ones. A sputtered or ALD film isn't made so, and its structure may differ.", "known_errors": "An initial-state shift can have the wrong sign beside a defect: in our first 450 or so defects, r²SCAN's hole added 0.4 to 1.0 eV at a hydroxyl, and took 0.3 to 1.0 eV from a metal with trapped electrons, 0.2 ± 0.1 from a hydride's metal and 0.1 ± 0.2 from an O beside a vacancy. Beside a charged defect that was alone, with no free carriers, the shifts would be roughly 0.2 eV higher for each positive charge and lower for each negative one, which can be 100% of them, and that isn't added. The few drawn atoms leave the zero of the shifts with a hole unsure by about 0.04 eV, or 8% of a shift of 0.5 eV. In five defects' cells, a cutoff of 600 eV or four k-points moved r²SCAN's shifts by at most 0.01 eV, or 2% of their mean size. Between gases, such shifts were within about 5% of those of PySCF with all electrons, though each metal had only two or three gases. No larger cell was tried, and no second code has repeated a film.", "lab_check": "Against hydroxyls' measured O 1s shifts in eight crystalline hydroxides and oxyhydroxides, r²SCAN's were 14% (0.16 eV) off on average, mostly too small, which passes our bar of 25%. LAK's and HSE06's were 12% off. In amorphous InGaZnO₄, ZnGa₂O₄ and ZnAl₂O₄, seven separations of O 1s from a metal's line, less the same in that metal's own oxide, were 92% (0.23 eV) off in r²SCAN, which misses that bar, though the sources themselves scatter by 0.1 to 0.3 eV. The shifts of metal–metal bonds in GaSe and InSe had the right sign and were 33% too small, but are too few for a test. No shift at a vacancy or a hydride was checked.", "series": "XPS shifts: added H atoms in amorphous In–Ga–Zn oxide (In:Ga:Zn = 1:3:6)", "cell": {"name": "cell 6, site 73", "atoms_with_no_defect": "In7 Ga21 Zn42 O84", "side_Å": 12.43, "film's_density_g/cm³": 5.44}, "charge": "+1", "hydrogen_is": "a hydroxyl", "atoms_within_4_Å_of_the_defect_or_described_below,_by_their_numbers_in_this_cell,_xyz_in_Å": "H 154: 0.00 0.00 0.00; O 98: 0.97 -0.13 0.08; O 145: -1.79 -0.50 -0.73; Zn 47: 0.80 -0.93 -1.98; Ga 15: 1.46 -1.67 1.06; Ga 12: -2.41 0.37 0.79; Zn 42: 1.94 1.33 1.24; O 81: -1.72 2.05 0.59; O 100: 0.14 0.74 -2.66; O 72: 0.14 -2.58 -1.31; Ga 10: -1.67 -2.33 -1.15; O 127: 1.33 2.85 0.08; O 106: 0.23 -2.53 1.97; O 136: -2.19 -0.71 2.31; In 0: 1.17 2.49 -1.99; Zn 43: -0.28 3.12 1.33; O 73: 2.69 -0.52 2.05; In 3: -2.06 0.28 -2.78; O 140: 0.96 2.22 2.66; O 115: 2.73 -2.64 0.07; O 74: 2.55 -1.18 -2.63; Zn 57: -2.38 3.00 -1.07", "atoms": [{"line": "O 1s of atom 98", "is": "a hydroxyl's O", "neighbours_(and_how_many_O_each_metal_has)": "Ga at 1.89 Å (4 O), Zn at 2.10 Å (5 O), Zn at 2.21 Å (4 O); H at 0.977 Å", "from_the_defect_Å": 0.98, "in_the_perfect_film": "Ga at 1.81 Å (4 O), Zn at 1.92 Å (5 O), Zn at 1.94 Å (4 O)", "moved_from_there_Å": 0.14, "initial-state_shift_in_r²SCAN_eV": 1.48, "of_which_the_change_from_the_perfect_film_eV": 1.86, "shift_with_the_hole_eV": {"r²SCAN": 2.17, "LAK": 2.34, "HSE06": 2.24}}, {"line": "Zn 2p of atom 47", "is": "the most changed metal within 4 Å", "neighbours": "O at 1.88, 1.90, 1.92 and 2.21 Å; nearest metal Zn at 2.94 Å", "from_the_defect_Å": 2.33, "in_the_perfect_film": "O at 1.94, 1.95, 1.95 and 1.95 Å; nearest metal Ga at 2.96 Å", "moved_from_there_Å": 0.35, "initial-state_shift_in_r²SCAN_eV": 0.23, "of_which_the_change_from_the_perfect_film_eV": 0.7, "shift_with_the_hole_eV": {"r²SCAN": 0.19, "LAK": 0.19, "HSE06": 0.18}}], "other_atoms_within_4_Å": {"columns": "the atom (and its neighbours), its distance from the defect in Å, its initial-state shift in r²SCAN, and the change in that from the perfect film, in eV", "rows": ["O 145 (InGa2) 2.00 0.51 0.19", "Ga 15 (4 O) 2.46 0.63 0.61", "Ga 12 (4 O) 2.56 0.33 0.04", "Zn 42 (5 O) 2.66 0.37 0.40", "O 81 (GaZn2) 2.74 -0.11 0.00", "O 100 (In2Zn2) 2.76 0.25 0.17", "O 72 (GaZn2) 2.90 0.04 0.36", "Ga 10 (4 O) 3.09 0.34 0.19", "O 127 (In2Zn2) 3.15 -0.15 0.12", "O 106 (GaZn2) 3.21 -0.29 0.11", "O 136 (Ga2Zn2) 3.26 0.70 0.02", "In 0 (5 O) 3.40 0.00 0.07", "Zn 43 (4 O) 3.40 -0.09 0.04", "O 73 (Ga2Zn2) 3.42 1.17 0.52", "In 3 (5 O) 3.47 0.54 0.09", "O 140 (GaZn3) 3.60 0.01 0.06", "O 115 (Ga2Zn2) 3.80 1.11 0.27", "O 74 (Zn4) 3.85 0.10 0.19", "Zn 57 (4 O) 3.97 0.07 0.00"]}, "initial-state_shifts_in_r²SCAN_of_the_cell's_83_O_other_than_a_hydroxyl's": {"mean_change_from_the_perfect_film_of_the_11_within_4_Å_eV": 0.18, "greatest_eV": {"here": 1.29, "at_the_same_sites_in_the_perfect_film": 1.05}, "number_over_+0.8_eV": {"here": 4, "at_the_same_sites_in_the_perfect_film": 3}}, "rough_addition_to_the_shifts_beside_the_defect_if_it_were_alone,_with_no_background_or_free_carriers,_as_a_point_charge_in_the_film's_calculated_static_permittivity_eV": 0.23, "mean_seconds_for_one_hole_on_16_vCPUs,_with_the_last_two_starting_from_r²SCAN's_orbitals": {"the start in PBEsol": 216, "r²SCAN": 270, "LAK": 357, "HSE06": 2554}, "run_times": ["r²SCAN ground state, with core levels and field gradients, in VASP, 2 runs (154 to 155 atoms): 434 to 530 s each on 16 vCPUs (AMD EPYC, Intel Xeon).", "single points with a core hole in r²SCAN, then LAK, then HSE06, in VASP, 2 runs (155 atoms): 2,950 to 3,846 s each on 16 vCPUs (AMD EPYC).", "LAK ground state, with core levels and field gradients, in VASP (155 atoms): 485 s on 16 vCPUs (Intel Xeon).", "HSE06 ground state, with core levels and field gradients, in VASP (155 atoms): 2,865 s on 16 vCPUs (Intel Xeon)."]}